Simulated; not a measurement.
{"formula": "VRh4Pt4", "space_group": "I4/mmm", "property": "Bader charges", "method": {"name": "r²SCAN, with Bader's analysis of the density", "program": "our DFT code", "known_error": "In our tests on over 100 crystals, our DFT code's and VASP's mean charges of an element differed by 0.01 e in the median, and by about 0.3 e at most, in perchlorates, where our DFT code's match a calculation with all the electrons."}, "notes": ["A Bader charge is not an oxidation state: in a salt it's usually smaller, and in an alloy it also counts how the atoms share the space.", "Our own script averages the atoms' charges, and gives any maximum of the density on a bond between two like atoms of a non-metal or metalloid to those atoms.", "Electrons between the atoms, as in an electride, count as an atom's unless the density has a maximum there.", "The values leave out spin–orbit coupling."], "values": {"mean_charges_e": {"V": 1.4, "Rh": -0.01, "Pt": -0.34}, "mean_basin_volumes_Å3": {"V": 8.6, "Rh": 13.8, "Pt": 16.1}}, "structure": {"cell": {"a": 8.196, "c": 3.821}, "sites": [["V", "2a", 0, 0, 0], ["Rh", "8h", 0.3412, 0.3412, 0], ["Pt", "8i", 0.325, 0, 0]], "relaxed_in": "r²SCAN", "starting_structure": "a calculated one, made by putting other elements into a structure from the Materials Project or the Crystallography Open Database and relaxing it with the learned potential PET-OMat"}, "ground_state": {"method": "r²SCAN", "program": "our DFT code", "energy_above_hull_meV_per_atom": 0, "magnetic_order": "none"}, "run_times": {"this_property": ["Our DFT code, r²SCAN single point with Bader charges (9 atoms, 648 k-points): 31 s on 4 vCPUs (AMD EPYC)."]}}